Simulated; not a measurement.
{"formula": "Ca3Ge4", "space_group": "P6_3/m", "property": "self-trapping of a carrier as a small polaron", "of": {"carrier": "hole"}, "method": {"name": "r²SCAN supercell at one k-point, searched from several distortions in PBEsol, with the carrier's self-interaction avoided by taking its energy from an orbital of the distorted, neutral cell and its forces from a run with a twentieth of it", "program": "VASP 6.6.1, with our DFT code for the permittivities", "known_error": "In 34 cases in oxides and halides, of which only three were free holes, it agreed with measurement on whether a carrier traps itself."}, "notes": ["A starting distortion around a single atom was calculated for Ge and Ca.", "Only a few of the crystal's bonds and sites were distorted, so a trap elsewhere isn't ruled out."], "caution": "The crystal's structure or ground state is in some doubt; see the notes after the results.", "structure": {"cell": {"a": 8.711, "c": 15.166}, "sites": [["Ca", "2a", 0, 0, 0.25], ["Ca", "2b", 0, 0, 0], ["Ca", "2c", "1/3", "2/3", 0.25], ["Ca", "12i", 0.0914, 0.4252, 0.5997], ["Ge", "2d", "2/3", "1/3", 0.25], ["Ge", "4f", "1/3", "2/3", 0.0526], ["Ge", "6h", 0.3697, 0.0563, 0.25], ["Ge", "12i", 0.0897, 0.3462, 0.1049]], "relaxed_in": "r²SCAN", "starting_structure": "a calculated one from the Materials Project"}, "values": {"trapping_energy_eV": 0.0}, "ground_state": {"method": "r²SCAN", "program": "our DFT code", "energy_above_hull_meV_per_atom": 13, "magnetic_order": "none"}, "notes_on_the_results": {"notes": ["The supercell has 126 atoms, and its images lie 15.1 Å apart. In that cell, at one mean-value k-point, away from Γ, VASP relaxed seven starting distortions with PBEsol, in which none bound the hole, and then the likeliest of them with r²SCAN. In r²SCAN, at that k-point, the undistorted cell's highest filled orbital is 79% on Ge and 21% on Ca, counting only what lies within spheres about the atoms.", "No self-trapped hole was found. From the likeliest starting structure it spread too far to count as localised in both functionals, even when the forces that it exerts on the atoms were artificially increased. So the trapping energy is given as 0. A large polaron, wider than the cell, isn't ruled out.", "The remaining notes are on the crystal's structure and ground state.", "Learned potentials relaxed some other structures of this formula and put them higher, and DFT didn't calculate them, so one may still be lower.", "In r²SCAN, a gap as narrow as this crystal's is often half the real one, or less."]}, "run_times": {"this_property": ["Our DFT code, r²SCAN single point (42 atoms, 18 k-points): 36 s on 4 vCPUs (Intel Xeon).", "Our DFT code, r²SCAN DFPT permittivity and Born charges with their ground state (42 atoms, 18 k-points): 22 min on 16 vCPUs (AMD EPYC).", "Our DFT code, r²SCAN DFPT Γ-point phonons with their ground state (42 atoms, 18 k-points): 5.1 h on 16 vCPUs (AMD EPYC)."]}}